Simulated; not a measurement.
{"formula": "TiMn2", "space_group": "P6_3/mmc", "property": "magnetocrystalline anisotropy and orbital moments", "method": {"name": "r²SCAN with spin–orbit coupling, in the projected form, by second variation, summed by tetrahedra, without the spins' canting", "program": "dft", "known_error": "On 20 ferromagnetic metals in our tests, given their measured structures and orders, it had the measured easy direction for 16 and the anisotropy constant within a factor of two for 10, but another order can reverse its sign. r²SCAN has no unique form for spins that can tilt. On 60 random magnets with small cells, in the DFT code but with smearing, older PAW data and coarser k-meshes, the spin–orbit part in its multicollinear form, which we trust less, differed from the projected form's by a median of 21%, and had the other sign for 6."}, "notes": ["The anisotropy is for 0 K, and includes the dipolar energy. We haven't tested the orbital moments against measurements.", "The remaining notes are on the crystal's structure and ground state.", "r²SCAN can give a metal moments that are too large, or that the real one lacks, and can choose the wrong order."], "caution": "The crystal's structure or ground state is in some doubt; see the notes after the results.", "structure": {"cell": {"a": 4.985, "c": 7.91}, "sites": [["Ti", "4f", "1/3", "2/3", 0.0695], ["Mn", "2a", 0, 0, 0], ["Mn", "6h", 0.8277, 0.6554, 0.25]], "relaxed_in": "r²SCAN", "starting_structure": "a calculated one from the Materials Project"}, "values": {"anisotropy_constant_MJ_per_m3": 0.38, "anisotropy_energy_meV_per_magnetic_atom": 0.05, "easy_axis": "a", "hard_axis": "c", "direction_is_clear_of_the_k_point_error": true, "orbital_moments_μB": {"spins along a": {"Ti": -0.007, "Mn1": 0.008, "Mn2": 0.004}, "spins along [120]": {"Ti": -0.006, "Mn1": 0.011, "Mn2": 0.005}}}, "ground_state": {"method": "r²SCAN", "program": "dft", "energy_above_hull_meV_per_atom": 0, "magnetic_order": "antiferromagnetic"}, "notes_on_the_results": {"notes": ["In the calculated order, spins are opposed in 2/3 of the Mn2–Mn2 pairs at 2.41 Å and in all of the Mn1–Mn2 pairs at 2.47 Å. An element's sites are numbered as they come in the structure. The real crystal's pattern can be another.", "Spin–orbit coupling is added to the collinear state by second variation. In r²SCAN the spin moments within atomic spheres are Ti ±0.49; Mn1 ±2.83; Mn2 ±2.87 and ±2.80 μB. The magnetic atoms are taken to be those of Mn1 and Mn2.", "The easiest direction is a. Spins along [120] cost 0.050 meV per magnetic atom more, and along c, the hardest, 0.081. The barrier between the first two is K = 0.378 MJ/m³, to within about 0.006 from the k-points and how they are summed. The order has less symmetry than the crystal, and this is for the domain whose spins are reversed by the shortest step along [110] and kept by that along a.", "In meV per magnetic atom, the energy along [120] less that along a is made of +0.006 from spin–orbit coupling in second variation with smearing, +0.001 from removing the smearing and +0.043 from the dipolar fields between the atoms (without a sample's shape). Half the change in each element's spin–orbit energy is Ti +0.004, Mn +0.002. That splits what two elements cause together equally between them, and would add up to the first part if second order were exact.", "Orbital moments are means over a site's atoms, projected on orthogonalised (Löwdin) atomic orbitals, in second variation, and positive where parallel to the atom's spin.", "The dipolar part is summed over the spin density of the run without spin–orbit coupling. It leaves out each atom's field on itself, taking an atom to be all the points that lie nearest to it. With touching spheres as the atoms, it would be +0.042 meV per magnetic atom, in place of +0.043.", "In its projected form, r²SCAN sees the spin density only along the direction that is being tested, so a tilt of the spins away from that direction has no exchange field. Symmetry lets the spins cant when they lie along some of these directions. The projected form leaves out the energy of that canting, which can exceed the whole anisotropy, and reverse its sign.", "The finest k-mesh has 1,024 points. The directions' energies are summed on it by tetrahedra, which have no smearing but converge more slowly with the k-mesh. The density, the spin and orbital moments and the elements' shares have a Gaussian smearing of 0.1 eV. The PAW data and the cutoff, of 528 eV, are the defaults of the DFT code.", "The remaining notes are on the crystal's structure and ground state.", "In its magnetic order, a distortion strains the crystal by up to 1.7% and shifts atoms by up to 0.09 Å, which is averaged out in the structure that is given."]}, "run_times": {"this_property": ["r²SCAN single point (24 atoms, 128 k-points, spin-polarised): 35 s on 8 vCPUs (Intel Xeon).", "NumPy and SciPy, dipolar sum over the spin density: 10 s on 8 vCPUs (Intel Xeon).", "r²SCAN single point with force-theorem magnetic anisotropy, continued from the converged state (24 atoms, 128 k-points, 1,024-point k-mesh for the non-self-consistent bands, spin-polarised): 11 min on 8 vCPUs (Intel Xeon).", "Together these used 93 vCPU-minutes."]}}